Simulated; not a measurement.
{"material": "amorphous SiO₂/largely crystalline HfO₂ with an oxide layer of 75% Ce and 25% Dy", "family": "dipole layers between amorphous silica and largely crystalline hafnia", "design": {"dopant": "Ce", "codopant": "Dy", "share": 25}, "added_cations_1e14_per_cm2": {"Ce": 5.44, "Dy": 1.81}, "method": "Learned potentials made this structure. NEP89 quenched the two films, and PET-MAD relaxed them, and then, with every mass set to 25 u, melted the middle of the stack at 5000 K, held it at 3200 K for 4.5 ps, cooled it to 1400 K in 9 ps and then to 100 K, and relaxed it. r²SCAN in our DFT code at 500 eV (PAW, Γ point, dipole correction) then relaxed it for up to 12 steps, towards 0.12 eV/Å. Atoms tagged 0 stayed where the potentials put them, and those tagged 2 moved as one body. The undoped stacks' and crystalline oxides' values were calculated beforehand in our DFT code, with the same PAW files. A threshold shift is the vacuum step of a blank, which is the same stack with a layer of HfO₂, less this stack's. The learned potential is poor for open 4f shells, so it melted Y in place of Dy, and only the DFT relaxation tells the two apart. There Dy is trivalent, with its 4f electrons held in the core, so their levels are left out of the gap.", "check_against_measurements": "This method missed its check: for six elements, differences between mean shifts were 0.32 V off, where 0.25 was allowed and predicting no change gives 0.44. That supports a large change's direction, and not its size. The other quantities are unchecked. No measured shift was compared for Ce. Measured with Dy alone, in other stacks: about −0.25 V from a 1 nm cap, of which an unknown share reached the interface (Van Elshocht et al., Journal of Vacuum Science and Technology B 27, 209, 2009).", "limits": "There is no silicon channel, gate metal or fixed charge, and the layer was put at the interface by hand. The potentials have no explicit long-range electrostatics. PET-MAD's energies favour large dipoles more than r²SCAN's do, so it probably exaggerates differences between layers. The slab's free faces can set its gap. The melt's height is fixed by an assumed volume for each oxide, which the added thickness mostly repeats.", "note": "This is one small glass. Its step scatters from glass to glass by 0.6 to 1.2 V, depending on the layer, so only the mean of many is a prediction. A state's shares are as our DFT code divides it among the atoms, and another division would give other shares.", "caution": "Some of these results are doubtful; see the notes after them.", "zero_of_the_shifts": "The blank only adds HfO₂ to HfO₂, which should shift nothing, yet its vacuum step lies 0.26 ± 0.05 V from that of the stack with no layer, for an unknown cause. So the zero of these shifts is unsure by about that much, and those from the blank were mostly more negative than the measured ones.", "threshold_shift_of_all_cells_V": {"mean": -0.391, "standard_error": 0.057, "cells": 126, "mean_from_the_stack_with_no_layer": -0.13}, "r2SCAN": {"vacuum_step_hafnia_less_silica_eV": -1.142, "slab_gap_eV": 1.497, "highest_filled_state_shares": {"Si": 0.0, "O": 0.95, "Hf": 0.05, "Ce": 0.0, "Dy": 0.0}, "lowest_empty_state_shares": {"Si": 0.0, "O": 0.02, "Hf": 0.0, "Ce": 0.98, "Dy": 0.0}, "threshold_shift_V": -0.458, "largest_force_left_eV_per_angstrom": 0.666, "dopants": {"Ce": {"effective_coordination_number": 4.49, "oxygen_bond_angstrom": 2.216, "share_of_its_oxygens_on_Si": 0.41, "share_of_its_oxygens_on_Hf": 0.62}, "Dy": {"effective_coordination_number": 5.6, "oxygen_bond_angstrom": 2.286, "share_of_its_oxygens_on_Si": 0.36, "share_of_its_oxygens_on_Hf": 0.64}}, "Si_O_Si_bridges": 39, "oxygens_on_one_Si": 18, "O_O_bonds": 0}, "structure_from_the_learned_potentials": {"cell_angstrom": [10.5, 10.5, 29.0], "elements": "Si Si Si Si O Si O O O O O O O O Si O Si O O O O Si Si O Si O Si Si O Si O Si O O Si O O Si Si O Si O O O Si O Si O O O O O O O O Si O O O Si O O O O O O Si O O O Si O O O O Hf Hf Hf O O Hf O Hf O Hf O O Hf O O Hf Hf O O Hf Hf O O Hf Hf O O O O Hf O O Hf O Hf O O Hf O O O O O O O Hf O O O O Hf Hf O O O O O Hf Hf O O O O O O O O Hf Hf Ce O O Dy O O O Ce O Ce O O O Ce O O Ce O O O O Ce Dy", "tags": "10110101010010101001100110010000001010010001110011011111001011010101111012222222211112211112212111111122111221212121221211121121221112221212222211111111111111111111111", "positions_angstrom": [[5.207, 1.082, 10.824], [0.029, 0.477, 6.023], [3.36, 4.67, 11.998], [1.296, 1.128, 9.663], [0.359, 4.674, 5.384], [9.438, 2.719, 10.683], [9.82, 3.483, 7.406], [6.614, 0.361, 11.417], [0.684, 6.24, 7.593], [8.877, 1.436, 11.41], [0.181, 1.954, 5.371], [3.672, 9.9, 7.675], [10.34, 7.587, 9.784], [10.15, 7.222, 5.394], [4.778, 3.796, 9.347], [7.643, 7.976, 5.472], [10.321, 6.195, 8.968], [6.54, 6.491, 7.27], [8.519, 3.264, 5.103], [4.668, 10.411, 9.888], [10.348, 7.376, 17.817], [5.299, 6.483, 8.282], [2.772, 0.63, 7.073], [5.152, 8.561, 13.851], [8.164, 0.061, 10.997], [7.267, 3.893, 7.325], [9.726, 9.904, 8.544], [1.208, 2.26, 16.723], [4.418, 3.445, 7.774], [9.18, 8.419, 5.899], [9.658, 9.838, 5.223], [4.358, 3.107, 6.204], [4.987, 6.878, 5.192], [2.139, 1.494, 8.302], [0.538, 4.821, 11.585], [1.559, 10.446, 6.231], [8.872, 9.472, 11.937], [0.732, 6.16, 5.963], [6.57, 6.749, 5.682], [5.156, 7.964, 8.942], [3.713, 6.039, 5.854], [9.44, 8.628, 7.518], [3.912, 6.239, 7.458], [5.489, 2.444, 9.971], [4.051, 9.16, 9.087], [7.636, 3.514, 16.553], [8.556, 4.02, 8.28], [9.779, 0.637, 7.467], [4.408, 1.234, 12.206], [0.589, 5.141, 9.99], [2.232, 6.563, 5.462], [0.237, 2.328, 9.817], [5.581, 5.228, 9.285], [10.138, 8.458, 13.826], [8.321, 3.239, 9.652], [9.134, 9.701, 13.577], [7.074, 5.351, 5.032], [8.817, 5.601, 8.603], [2.319, 1.228, 17.26], [9.993, 3.36, 5.794], [9.796, 3.79, 11.842], [1.915, 0.851, 11.12], [3.708, 4.437, 5.506], [0.55, 10.141, 9.446], [3.584, 1.677, 6.115], [4.323, 4.152, 13.165], [7.146, 3.866, 5.7], [3.642, 4.151, 10.453], [2.791, 8.538, 9.873], [8.4, 10.133, 9.464], [5.377, 9.071, 17.586], [5.812, 2.971, 5.47], [9.014, 2.788, 19.536], [0.722, 6.58, 23.915], [7.725, 6.58, 23.908], [4.225, 10.461, 22.438], [5.974, 2.626, 23.538], [7.724, 10.463, 22.439], [5.974, 4.096, 22.145], [9.476, 6.624, 21.952], [9.473, 2.625, 23.545], [4.329, 5.585, 20.229], [4.368, 1.129, 16.649], [6.304, 2.984, 19.364], [0.316, 3.63, 19.123], [5.975, 6.624, 21.952], [9.475, 4.096, 22.154], [6.09, 6.6, 19.757], [9.822, 0.617, 13.914], [5.92, 0.069, 18.011], [8.61, 8.381, 17.407], [7.725, 5.211, 22.435], [7.72, 3.773, 23.965], [4.238, 1.832, 18.642], [0.724, 5.213, 22.441], [7.656, 4.085, 18.442], [5.263, 6.204, 15.05], [7.93, 7.686, 19.157], [9.614, 6.516, 14.062], [2.559, 0.892, 19.557], [0.513, 7.966, 20.274], [4.242, 0.122, 20.418], [2.471, 1.376, 21.956], [2.473, 9.349, 22.154], [9.396, 0.795, 19.385], [0.647, 0.43, 20.212], [1.642, 6.737, 15.241], [0.722, 10.463, 22.441], [5.976, 1.373, 21.955], [6.732, 7.56, 14.74], [2.47, 6.627, 21.957], [7.591, 3.251, 13.839], [4.224, 5.212, 22.436], [2.116, 2.927, 19.591], [4.226, 6.578, 23.911], [9.085, 10.202, 17.774], [9.473, 9.348, 22.149], [4.225, 3.771, 23.964], [5.034, 8.116, 18.869], [5.975, 9.345, 22.148], [5.898, 1.126, 19.799], [7.679, 0.208, 20.262], [10.075, 4.94, 15.259], [0.724, 1.33, 23.916], [4.26, 3.364, 16.542], [9.636, 6.624, 19.805], [2.474, 2.625, 23.541], [4.243, 9.513, 16.533], [7.723, 9.022, 23.966], [0.721, 9.023, 23.966], [0.586, 5.224, 20.33], [9.604, 5.05, 18.219], [0.781, 5.848, 16.79], [2.473, 7.875, 23.542], [4.225, 9.02, 23.965], [0.724, 3.773, 23.968], [7.789, 5.417, 20.274], [7.724, 1.33, 23.915], [5.824, 1.577, 15.339], [4.223, 1.329, 23.91], [2.474, 4.098, 22.152], [9.473, 1.376, 21.958], [5.974, 7.874, 23.538], [9.473, 7.874, 23.538], [3.422, 7.286, 14.17], [7.629, 9.535, 14.22], [6.591, 8.353, 16.755], [5.69, 3.906, 14.888], [2.473, 9.471, 18.862], [3.446, 0.745, 14.699], [7.766, 6.481, 13.443], [1.262, 8.29, 11.31], [2.281, 9.091, 12.967], [2.061, 0.983, 13.308], [0.965, 2.261, 15.14], [0.268, 6.207, 12.364], [10.399, 1.997, 17.673], [3.894, 4.157, 18.449], [8.616, 7.308, 15.71], [6.071, 5.386, 18.188], [2.453, 7.657, 19.684], [3.139, 6.306, 12.164], [1.828, 4.036, 12.182], [2.415, 6.043, 18.052], [1.43, 3.856, 17.231], [9.051, 2.751, 14.977], [5.64, 0.193, 13.729]]}, "structure_after_r2SCAN": {"cell_angstrom": [10.5, 10.5, 29.0], "elements": "Si Si Si Si O Si O O O O O O O O Si O Si O O O O Si Si O Si O Si Si O Si O Si O O Si O O Si Si O Si O O O Si O Si O O O O O O O O Si O O O Si O O O O O O Si O O O Si O O O O Hf Hf Hf O O Hf O Hf O Hf O O Hf O O Hf Hf O O Hf Hf O O Hf Hf O O O O Hf O O Hf O Hf O O Hf O O O O O O O Hf O O O O Hf Hf O O O O O Hf Hf O O O O O O O O Hf Hf Ce O O Dy O O O Ce O Ce O O O Ce O O Ce O O O O Ce Dy", "tags": "10110101010010101001100110010000001010010001110011011111001011010101111012222222211112211112212111111122111221212121221211121121221112221212222211111111111111111111111", "positions_angstrom": [[5.41, 1.027, 10.722], [0.029, 0.477, 6.023], [3.383, 4.382, 12.112], [1.316, 1.163, 9.655], [0.359, 4.674, 5.384], [9.482, 2.768, 10.687], [9.82, 3.483, 7.406], [6.77, 0.325, 11.39], [0.684, 6.24, 7.593], [9.022, 1.47, 11.468], [0.181, 1.954, 5.371], [3.672, 9.9, 7.675], [10.337, 7.622, 9.765], [10.15, 7.222, 5.394], [4.838, 3.756, 9.342], [7.643, 7.976, 5.472], [10.314, 6.228, 8.955], [6.54, 6.491, 7.27], [8.519, 3.264, 5.103], [4.825, 10.384, 9.806], [10.248, 6.972, 17.742], [5.299, 6.483, 8.282], [2.772, 0.63, 7.073], [5.27, 8.312, 13.672], [8.323, 0.094, 11.016], [7.267, 3.893, 7.325], [9.726, 9.904, 8.544], [1.208, 1.964, 16.309], [4.418, 3.445, 7.774], [9.18, 8.419, 5.899], [9.658, 9.838, 5.223], [4.358, 3.107, 6.204], [4.987, 6.878, 5.192], [2.139, 1.494, 8.302], [0.594, 4.851, 11.494], [1.559, 10.446, 6.231], [9.071, 9.503, 11.927], [0.732, 6.16, 5.963], [6.57, 6.749, 5.682], [5.154, 7.95, 8.945], [3.713, 6.039, 5.854], [9.44, 8.628, 7.518], [3.912, 6.239, 7.458], [5.632, 2.409, 9.902], [4.073, 9.162, 9.086], [7.515, 3.395, 16.224], [8.556, 4.02, 8.28], [9.779, 0.637, 7.467], [4.629, 1.114, 12.123], [0.604, 5.138, 9.912], [2.232, 6.563, 5.462], [0.298, 2.383, 9.849], [5.569, 5.22, 9.285], [10.262, 8.402, 13.789], [8.348, 3.203, 9.642], [9.148, 9.532, 13.603], [7.074, 5.351, 5.032], [8.817, 5.601, 8.603], [2.203, 0.867, 16.972], [9.993, 3.36, 5.794], [9.777, 3.905, 11.809], [2.048, 0.85, 11.043], [3.708, 4.437, 5.506], [0.528, 10.194, 9.468], [3.584, 1.677, 6.115], [3.994, 3.352, 13.225], [7.146, 3.866, 5.7], [3.766, 3.987, 10.55], [2.823, 8.603, 9.924], [8.433, 10.165, 9.482], [5.196, 8.424, 17.332], [5.812, 2.971, 5.47], [9.038, 2.267, 19.264], [0.556, 5.971, 23.708], [7.56, 5.97, 23.701], [4.059, 9.852, 22.231], [5.808, 2.016, 23.331], [7.559, 9.854, 22.232], [5.809, 3.487, 21.938], [9.311, 6.015, 21.746], [9.308, 2.016, 23.338], [4.183, 4.983, 20.046], [4.317, 0.647, 16.527], [6.484, 2.151, 18.932], [0.213, 3.161, 18.743], [5.81, 6.014, 21.746], [9.309, 3.487, 21.947], [5.953, 6.014, 19.567], [9.442, 0.497, 14.13], [5.615, -0.573, 17.844], [8.516, 7.997, 17.323], [7.559, 4.601, 22.228], [7.555, 3.164, 23.758], [4.103, 1.372, 18.569], [0.559, 4.603, 22.234], [7.559, 3.585, 18.206], [5.291, 5.847, 14.825], [7.781, 7.134, 18.995], [9.818, 6.411, 13.971], [2.398, 0.365, 19.381], [0.409, 7.41, 20.178], [4.043, -0.515, 20.21], [2.305, 0.767, 21.749], [2.308, 8.74, 21.947], [9.196, 0.293, 19.428], [0.512, -0.133, 20.033], [1.498, 6.602, 15.142], [0.557, 9.854, 22.234], [5.81, 0.764, 21.748], [6.807, 7.181, 14.503], [2.305, 6.018, 21.75], [7.26, 2.664, 13.667], [4.059, 4.602, 22.23], [1.93, 2.402, 19.348], [4.06, 5.968, 23.704], [9.026, 9.804, 17.737], [9.308, 8.738, 21.942], [4.06, 3.161, 23.757], [4.86, 7.468, 18.614], [5.81, 8.736, 21.942], [5.73, 0.488, 19.606], [7.487, -0.452, 20.118], [10.124, 4.705, 15.052], [0.558, 0.721, 23.709], [4.166, 2.826, 16.395], [9.521, 6.096, 19.627], [2.308, 2.015, 23.334], [4.083, 8.791, 16.222], [7.557, 8.412, 23.759], [0.556, 8.414, 23.759], [0.408, 4.64, 20.104], [9.487, 4.62, 17.953], [0.748, 5.549, 16.635], [2.307, 7.266, 23.335], [4.059, 8.411, 23.758], [0.559, 3.164, 23.761], [7.636, 4.809, 20.041], [7.559, 0.721, 23.708], [5.932, 1.084, 15.519], [4.058, 0.719, 23.703], [2.309, 3.488, 21.945], [9.308, 0.767, 21.752], [5.809, 7.264, 23.331], [9.308, 7.265, 23.332], [3.442, 7.383, 14.263], [7.652, 9.136, 14.088], [6.537, 7.856, 16.582], [5.616, 3.551, 14.87], [2.308, 9.02, 18.544], [3.702, 0.383, 14.54], [8.006, 6.226, 13.253], [1.183, 8.522, 11.332], [2.384, 9.083, 12.868], [2.634, 1.38, 13.093], [1.201, 2.06, 14.701], [0.501, 6.253, 12.274], [10.218, 1.844, 16.976], [3.637, 3.687, 18.254], [8.682, 7.074, 15.555], [5.879, 4.763, 18.037], [2.357, 7.26, 19.552], [3.453, 5.939, 12.542], [1.795, 3.92, 12.06], [2.358, 5.676, 17.905], [1.504, 3.526, 16.962], [8.957, 2.62, 14.728], [5.866, 0.007, 13.683]]}, "notes_on_the_results": {"known_limit": "Where our DFT code holds a lanthanide's 4f shell in the core, it uses pslibrary's PAW files with an added f projector. That projector was set by agreement with VASP, so a repeat in VASP isn't wholly independent. "}, "run_times": ["melt and quench of 2 cells with the learned potential PET-MAD, 64 runs (167 atoms): 2,269 to 6,037 s each on 4 vCPUs (AMD EPYC, Intel Xeon).", "r²SCAN relaxation in our DFT code, 127 runs (167 atoms): 453 to 4,989 s each on 16 vCPUs (AMD EPYC, Intel Xeon).", "HSE06 single point in our DFT code, 4 runs (167 atoms): 740 to 1,771 s each on 16 vCPUs (Intel Xeon).", "r²SCAN relaxation in our DFT code, with no result as it passed its time limit: 21,604 s on 16 vCPUs (Intel Xeon)."]}